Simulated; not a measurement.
{"formula": "Ba3YU2O9", "space_group": "Cm", "property": "orbital make-up of the electronic states", "method": {"name": "r²SCAN+U (U = 1 eV on uranium), with Löwdin's projections of the states", "program": "dft", "known_error": "We haven't tested it with a U on an f shell, and without a U another choice of orbitals often changes a share by 10 to 60% of itself, and typically moves a centre by 0.1 eV, or by 0.3 for an early metal's d and 0.7 for a metal's p."}, "notes": ["The DFT code projects the states on free atoms' orbitals, made orthogonal by Löwdin's method, and our own script averages over energy, so counts and shares are approximate.", "A shell's centre is the mean energy of the middle 80% of its filled states, over all its element's atoms, and its marks are the means around their 10% and 90% points. Its count includes its share of the bonds, so a formally empty shell has one too.", "What a shell has below the lowest energy that is counted, as in the 2s bands of N, O and F, is left out, so its count can be short.", "Energies are from the valence-band top, and states are counted down to −12 eV, or −17 for Ba 5p. A shell may have gaps between its marks, so its centre is a mean and needn't be a level. Weight in a distant band can pull a mark far out, and the centre too.", "The U lowers the filled states of the shell that it acts on and raises the empty ones, so these figures depend on its size.", "In reality the 5f states of U are much changed by spin–orbit coupling and by correlation, which are left out, so their figures are only a rough guide.", "The shares of the highest filled and the lowest empty state are means over any states that are degenerate with them. Those within 0.3 eV can differ, since a flatter band nearby can outweigh that state.", "The rest of the states lies in shells that aren't named, such as most elements' outer s, or in no orbital, as between the atoms. Most metals' empty p shells aren't projected on, so their neighbours' counts and shares take in part of that weight.", "The empty d shell of Ba is projected on for the shares, and not for the counts.", "The d shells of Ba, Y and U are wide enough to take in part of the neighbours' states, so their weight in the filled states can be too high.", "These states are calculated without spin–orbit coupling, which would split Ba 5p.", "The remaining notes are on the crystal's structure and ground state.", "The ground state's moments on uranium are the spins alone, without the orbital moments that spin–orbit coupling brings. The real moments on uranium, and their order, may be quite different, or they may vanish.", "In our tests on UO₂, CeO₂ and CeF₃, the gap in r²SCAN+U was about 1 to 3 eV too narrow (against the measured gaps in Chen and Kaltsoyannis, J. Phys. Chem. C 126, 11426, 2022; Lukens et al., Chemical Science, 2023; and Itoh et al., Journal of Luminescence, 2009).", "With spin–orbit coupling a gap in r²SCAN+U is usually too narrow, so it needn't be nearer the real one than the gap without.", "r²SCAN+U can choose the wrong magnetic order, or give one to a crystal that really has none.", "With a U, an order of the f orbitals can distort a crystal far more than it really does."], "caution": "The crystal's structure or ground state is in some doubt; see the notes after the results.", "values": {"filled_shells": {"Ba 5p": {"electrons_per_atom": 5.9, "centre_eV": -13.9, "lower_mark_eV": -14.1, "upper_mark_eV": -13.5}, "Y 4d": {"electrons_per_atom": 1.2, "centre_eV": -4.79, "lower_mark_eV": -5.9, "upper_mark_eV": -3.7}, "U 6d": {"electrons_per_atom": 1.6, "centre_eV": -5.33, "lower_mark_eV": -6.0, "upper_mark_eV": -4.3}, "U 5f": {"electrons_per_atom": 2.7, "centre_eV": -2.31, "lower_mark_eV": -4.8, "upper_mark_eV": -0.1}, "O 2p": {"electrons_per_atom": 4.9, "centre_eV": -4.35, "lower_mark_eV": -5.7, "upper_mark_eV": -3.2}}, "shares_within_0.3_eV_of_the_valence_band_top_percent": {"U 5f": 90, "O 2p": 7, "Ba 5d": 1, "U 6d": 1, "Y 4d": 1, "the rest": 1}, "shares_within_0.3_eV_of_the_conduction_band_bottom_percent": {"U 5f": 85, "O 2p": 7, "Ba 5d": 3, "U 6d": 2, "Y 4d": 1, "the rest": 2}, "shares_of_the_highest_filled_state_percent": {"U 5f": 90, "O 2p": 8, "Ba 5d": 1, "U 6d": 1, "the rest": 1}, "shares_of_the_lowest_empty_state_percent": {"U 5f": 78, "Ba 5d": 8, "O 2p": 5, "U 6d": 4, "Y 4d": 4, "the rest": 2}}, "structure": {"cell": {"a": 10.785, "b": 6.196, "c": 7.629, "beta": 90.73}, "sites": [["Ba", "2a", 0, 0, 0], ["Ba", "2a", 0.3265, 0, 0.3496], ["Ba", "2a", 0.6549, 0, 0.6667], ["Y", "2a", 0.0031, 0, 0.5055], ["U", "2a", 0.3313, 0, 0.8377], ["U", "2a", 0.6631, 0, 0.1733], ["O", "2a", 0.1877, 0, 0.6442], ["O", "2a", 0.476, 0, 0.0537], ["O", "2a", 0.8456, 0, 0.3039], ["O", "4b", 0.1018, 0.2575, 0.346], ["O", "4b", 0.2172, 0.2557, 0.9875], ["O", "4b", 0.4381, 0.2473, 0.6898]], "relaxed_in": "r²SCAN+U (U = 1 eV on uranium)", "starting_structure": "a calculated one from the Alexandria database"}, "ground_state": {"method": "r²SCAN+U", "program": "dft", "energy_above_hull_meV_per_atom": 29, "magnetic_order": "antiferromagnetic"}, "notes_on_the_results": {"notes": ["The highest energy at which Ba 5p holds most of the states is −13.68 eV, and the next band begins 7.45 eV above that.", "The remaining notes are on the crystal's structure and ground state.", "The crystal's relaxation began in space group P-3m1 with 15 atoms in the primitive cell, and didn't keep that symmetry.", "The electrons with a U may settle in several states, and this is the lowest that a search found in this cell."]}, "run_times": {"this_property": ["r²SCAN+U single point with density of states, 2 runs (30 atoms, 48 k-points, 432-point k-mesh for the density of states, spin-polarised): 21 to 27 min each on 16 vCPUs (Intel Xeon).", "Of these, the runs added for the analysis of the shells (methods run: r²SCAN+U) used 7.2 vCPU-hours.", "Of these, the runs added for the analysis of the band edges (methods run: r²SCAN+U) used 5.6 vCPU-hours.", "A calculation may also rest on runs that weren't added for it."]}}